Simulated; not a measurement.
{"formula": "Mg2NiO4", "space_group": "Imma", "property": "surface energy and band edges", "of": {"face": "(1 1 0)", "termination": "half a plane of Mg, with MgNiO4 at 1.02 Å beneath it as cut"}, "method": {"name": "r²SCAN+U (U = 2.4 eV on Ni) on a slab, with HSE06 for the band edges that are marked so", "program": "dft", "known_error": "In our tests on ten faces, ionisation energies were on average 0.4 eV off in HSE06 and 0.8 in r²SCAN, and up to 1.1 and 1.7 too low (MgO), and seven faces' affinities 0.3 and 0.4 eV off on average, and up to 0.9 and 1.2; the surface energy is untested. No slab in those tests had a U."}, "notes": ["The slab has no spin, so any moment that Ni would take up at the face is left out.", "The band edges are the crystal's own, and leave out the face's states in the gap.", "The cut leaves half of one plane on each side, and a face that ends in a whole plane can have very different values.", "The cut breaks 11.7 Mg–O (1.90 to 2.04 Å) and 5.8 Ni–O (1.91 Å) bonds per nm², for the two new faces together.", "With a U, the d or f electrons at a face may have several states, and no other was sought.", "The slab is bare and stoichiometric. A learned potential (PET-OMat) chose its cut and starting positions, from which r²SCAN+U relaxed it, with its middle held. A reconstruction may have been missed.", "The remaining notes are on the crystal's structure and ground state.", "In a compound of low-spin Fe, Co or Ni without moments, the gap in r²SCAN+U can be too wide as well as too narrow."], "caution": "Some of these results are doubtful; see the notes after them.", "structure": {"cell": {"a": 5.778, "b": 5.806, "c": 8.367}, "sites": [["Mg", "4a", 0, 0, 0], ["Mg", "4e", 0, 0.25, 0.6069], ["Ni", "4c", 0.25, 0.25, 0.25], ["O", "8h", 0, 0.0339, 0.2494], ["O", "8i", 0.2349, 0.25, 0.0271]], "relaxed_in": "r²SCAN+U (U = 2.4 eV on Ni)", "starting_structure": "a guess, made by putting other elements into another crystal's structure, and relaxing or resizing it with learned potentials", "slab": {"atoms": 140, "thickness_A": 20.5, "surface_cell": {"a": 8.19, "b": 8.37, "gamma": 90.0}}}, "values": {"surface_energy_J_per_m2": 1.12, "ionisation_energy_eV": 5.57, "electron_affinity_eV": 4.81, "ionisation_energy_hse06_eV": 6.49, "electron_affinity_hse06_eV": 4.42, "gap_at_face_eV": 0.64, "empty_surface_states_below_conduction_bottom_eV": 0.11, "tensile_surface_stress_averaged_over_directions_N_per_m": 2.0, "outer_atoms_move_out_from_slab_middle_A": {"Mg": -0.8}}, "ground_state": {"method": "r²SCAN+U", "program": "dft", "energy_above_hull_meV_per_atom": 95, "magnetic_order": "none"}, "notes_on_the_results": {"notes": ["Relaxing moves Mg atoms by up to 1.4 Å, so the values are of a face that has rearranged, and may no longer end as it was cut.", "The band edges in HSE06 rest on its gap for the crystal, of 2.08 eV. If this gap lies between the filled and the empty d levels of Ni, HSE06 may overstate it, since in pyrite it sets such levels over 1 eV farther apart than GW does (Zhang and Jiang, 2021, Front. Chem. 9, 747972).", "Another cut of this face, which the learned potential puts about as low or lower, wasn't calculated to the end or failed a check."]}, "run_times": {"this_property": ["The learned potential PET-OMat, first guess at the structure, which DFT may not use (14 atoms): 10 s on 4 vCPUs (AMD EPYC).", "The learned potential PET-OMat, screening and relaxations of candidate slabs, 3 runs (at most 128 atoms): from 81 s (1 face) to 13 min (12 faces) on 16 vCPUs (AMD EPYC), summing to 17 min.", "r²SCAN+U single point, 14 runs: from 10 s (28 atoms, 144 k-points) to 5.9 min (112 atoms, 60 k-points, cell with vacuum) on 16 vCPUs (AMD EPYC), summing to 24 min.", "r²SCAN+U single point, 3 runs (14 atoms): from 24 s to 37 s (both of those: 225 k-points) on 4 vCPUs (AMD EPYC), summing to 94 s.", "r²SCAN+U relaxation in a fixed cell, 2 runs (9 k-points, cell with vacuum): 81 s (84 atoms, 10 steps) and 2.1 min (140 atoms, 6 steps) on 16 vCPUs (AMD EPYC).", "r²SCAN+U single point with band energies (140 atoms, 16 k-points, bands at 16 k-points, cell with vacuum): 4.0 min on 16 vCPUs (AMD EPYC).", "r²SCAN+U single point with band energies (14 atoms, 5×5×5 k-mesh, bands at 1 k-point): 13 s on 4 vCPUs (AMD EPYC).", "HSE06 single point with band energies (14 atoms, 5×5×5 k-mesh, bands at 4 k-points): 23 s on 16 vCPUs (AMD EPYC).", "HSE06 single point (84 atoms, 4 k-points, cell with vacuum): 2.1 min on 16 vCPUs (AMD EPYC).", "Together these used 14 vCPU-hours.", "These runs were for 5 cuts of its faces together."]}}